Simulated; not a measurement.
{"formula": "BeH2", "space_group": "Ibam", "property": "the elastic constants, and the bulk, shear and Young's moduli", "method": {"name": "small strains, starting from the crystal as relaxed in PBE+D3", "program": "our DFT code", "run_in": "PBE+D3", "as_run": ["Our DFT code strained the relaxed crystal, in PBE+D3."], "by_quantity": ["bulk modulus: PBE+D3, Hill's mean"], "in_general": "The cell is strained slightly along each independent direction, its atoms are relaxed, and the elastic constants are read from the stresses, in the ground state's own method and magnetic order. The moduli are Hill's means for a dense polycrystal at 0 K. They say how a perfect crystal gives at first, and nothing of when it yields or breaks. Our DFT code, VASP or ABINIT gives the forces and stresses, and our own scripts fit the constants to them. Outside our DFT code they also relax the atoms, and they correct VASP's stress for its cutoff."}, "notes": ["Our DFT code strained the relaxed crystal, in PBE+D3."], "values": {"bulk_modulus_in_GPa": 29, "shear_modulus_in_GPa": 29, "Young's_modulus_in_GPa": 66}, "structure": {"cell": {"a": 3.956, "b": 8.725, "c": 7.484}, "sites": [["Be", "4a", 0, 0, 0.25], ["Be", "8j", 0.1217, 0.1681, 0], ["H", "8j", 0.2379, 0.8185, 0], ["H", "16k", 0.2403, 0.0896, 0.1541]], "relaxed_in": "PBE+D3", "starting_structure": "a measured one from the Crystallography Open Database"}, "notes_on_the_results": {"notes": ["Elastic constants in GPa (atoms relaxed under strains of about 1%, x along a and y in the plane of a and b): C₁₁ = 59.1, C₁₂ = 2.4, C₁₃ = 3.0, C₂₂ = 77.7, C₂₃ = 12.5, C₃₃ = 97.3, C₄₄ = 34.5, C₅₅ = 17.8, C₆₆ = 27.8.", "A polycrystal, by Hill's mean: bulk modulus 29.1 GPa, shear modulus 29.2 GPa, Young's modulus 65.6 GPa, Poisson's ratio 0.12."]}, "run_times": {"this_calculation": ["Our DFT code, PBE+D3 relaxation in a fixed cell for the elastic constants, 6 runs (18 atoms, 144 k-points): from 5 s to 17 s (both of those: 4 steps) on 16 vCPUs, summing to 60 s.", "Our DFT code, PBE+D3 relaxation in a fixed cell for the elastic constants (18 atoms, 144 k-points, 3 steps): 5 s on 4 vCPUs (AMD EPYC).", "Together these used 16 vCPU-minutes."]}}